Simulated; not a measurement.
{"formula": "KCuPuTe3", "space_group": "Cmcm", "property": "relaxed structure and formation energy", "method": {"name": "r²SCAN+rVV10", "program": "dft", "known_error": "On compounds of Pa to Cm in our tests, with or without rVV10, it missed over 50 measured formation enthalpies by 0.07 to 0.08 eV per atom and 147 volumes by 2.2% on average."}, "notes": ["A learned potential took the relaxation's first steps, and DFT finished it. No distortion of lower symmetry was looked for, except any that an order of spins or orbitals brings, so the crystal may be unstable against one.", "The values with spin–orbit coupling rest on a further run, with no atom moved and the spins started along c. All the others leave it out. With Pa to Cm we haven't tested the coupling's effect on the formation energy against measurement, and it can differ much between functionals and between programs.", "The hull is built from a list of measured and predicted phases of these elements, in the same method. Most of those were relaxed by a learned potential and then loosely by DFT, which in a few left the potential's cell as it was.", "In our tests the cohesive energies of 22 transition metals missed by 0.4 eV per atom on average, and a compound carries its elements' errors in proportion.", "In our tests the cohesive energies of Th to Cm missed by up to 1 eV per atom.", "The density takes Pu's mass number as 244.", "A label such as Te1 counts that element's sites, in the structure's order.", "The formation energy is relative to bcc K, fcc Cu, distorted δ-Pu (not its usual form, antiferromagnetic in r²SCAN+rVV10, unlike the real metal) and trigonal Te.", "Our list of phases has no other structure of this formula, so none was compared.", "A partly filled 5f shell has several states in r²SCAN, and a calculation can end in one that is up to 0.1 eV per atom above the lowest, with another gap and another ranking of the magnetic orders.", "The moments on plutonium are the spins alone, without the orbital moment, which opposes the spin and is usually as large or larger. The real moments on plutonium, and their order, may be quite different, or they may vanish. With five 5f electrons plutonium's real moment is about 1 μB at most, and with six it is zero, so a larger spin here doesn't mean a larger real moment.", "Plutonium has no stable isotope, so this crystal is radioactive.", "Its gap is called direct or indirect in the zone of the magnetic cell, which is twice as large as the crystal's primitive cell and folds its bands.", "Its band edges weren't searched for again with spin–orbit coupling, so its gap with that may be too wide. Its two gaps alone don't show whether spin–orbit coupling has inverted the bands.", "r²SCAN+rVV10 can choose the wrong magnetic order, or give one to a crystal that really has none."], "caution": "Some of these results are doubtful; see the notes after them.", "values": {"formation_energy_eV_per_atom": -0.993, "energy_above_hull_meV_per_atom": 7, "cohesive_energy_eV_per_atom": 3.7, "band_gap_eV": 0.15, "gap_is_direct": false, "least_direct_gap_eV": 0.19, "density_g_per_cm3": 6.43, "volume_Å3_per_atom": 31.41, "magnetic_order": "antiferromagnetic", "kind_of_order_is_decided_in_this_method": true, "net_moment_μB_per_formula_unit": 0.0, "formation_energy_with_spin_orbit_eV_per_atom": -0.996, "band_gap_with_spin_orbit_eV": 0.12, "dimensions_of_bonding": 3, "is_polar": false, "nearest_neighbours_Å": {"Cu–Te": 2.6, "Pu–Te": 3.03, "K–Te": 3.5}, "neighbours": {"K": "8 Te (2 at 3.50, 4 at 3.54 and 2 at 3.98 Å) and 2 Cu at 3.98 Å", "Cu": "4 Te (2 at 2.60 and 2 at 2.67 Å) [CuTe₄ tetrahedron]", "Pu": "6 Te (2 at 3.03 and 4 at 3.05 Å) [PuTe₆ octahedron]", "Te1": "2 Cu at 2.67 Å (110° apart), 2 Pu at 3.03 Å and 2 K at 3.50 Å", "Te2": "1 Cu at 2.60 Å, 2 Pu at 3.05 Å and 3 K (2 at 3.54 and 1 at 3.98 Å)"}, "shortest_distances_of_other_pairs_Å": {"Cu–Pu": 3.62}, "lowest_mixture_of_other_formulas": [{"formula": "KCu2Te2", "space_group": "I4/mmm", "share_of_atoms": 0.417, "formation_energy_eV_per_atom": -0.491, "structure_is_by_analogy": true}, {"formula": "KPuTe2", "space_group": "R-3m", "share_of_atoms": 0.333, "formation_energy_eV_per_atom": -1.457, "structure_is_from": "Alexandria"}, {"formula": "PuTe2", "space_group": "P4/nmm", "share_of_atoms": 0.25, "formation_energy_eV_per_atom": -1.239, "structure_is_from": "the Materials Project"}], "energy_above_that_mixture_meV_per_atom": 7}, "structure": {"cell": {"a": 4.365, "b": 15.191, "c": 11.369}, "sites": [["K", "4c", 0, 0.2518, 0.25], ["Cu", "4c", 0, 0.5325, 0.25], ["Pu", "4a", 0, 0, 0], ["Te", "4c", 0, 0.9317, 0.25], ["Te", "8f", 0, 0.3682, 0.564]], "relaxed_in": "r²SCAN+rVV10", "before_relaxation": {"source": "a calculated one from the Open Quantum Materials Database", "space_group": "Cmcm", "cell": {"a": 4.373, "b": 15.653, "c": 11.376}, "sites": [["K", "4c", 0, 0.2514, 0.25], ["Cu", "4c", 0, 0.5311, 0.25], ["Pu", "4a", 0, 0, 0], ["Te", "4c", 0, 0.9316, 0.25], ["Te", "8f", 0, 0.3711, 0.5626]]}}, "notes_on_the_results": {"notes": ["Through its 4 Te, Cu shares edges with 4 Pu, and corners with 2 Cu (Cu–Te–Cu 110°). Through its 6 Te, Pu shares edges with 4 Cu and 2 Pu, and corners with 2 Pu (Pu–Te–Pu 140°). That count leaves out K.", "In r²SCAN+rVV10, a gap as narrow as this crystal's is often half the real one, or less."]}, "run_times": {"relaxation_and_ground_state": ["The learned potential PET-OMat, first guess at the structure, which DFT may not use (12 atoms): 12 s on 4 vCPUs (AMD EPYC).", "r²SCAN+rVV10 single point (12 atoms, 24 k-points, spin-polarised): 7.0 min on 4 vCPUs (AMD EPYC).", "r²SCAN+rVV10 single point, 11 runs (spin-polarised): from 68 s (24 atoms, 48 k-points, light settings) to 8.8 min (12 atoms, 288 k-points) on 16 vCPUs (AMD EPYC), summing to 38 min.", "r²SCAN+rVV10 single point, 2 runs (24 atoms, 144 k-points, spin-polarised): 20 to 31 min each on 32 vCPUs (Intel Xeon).", "r²SCAN+rVV10 relaxation, with its SCF unconverged, 2 runs (spin-polarised): 2.7 min (12 atoms, 120 k-points) and 6.4 min (24 atoms, 60 k-points) on 16 vCPUs (AMD EPYC).", "r²SCAN+rVV10 relaxation, 2 runs (spin-polarised): 7.1 min (24 atoms, 32 k-points, 5 steps) and 16 min (12 atoms, 120 k-points, 7 steps) on 16 vCPUs (AMD EPYC).", "r²SCAN+rVV10 relaxation (24 atoms, 60 k-points, spin-polarised, 6 steps): 49 min on 32 vCPUs (Intel Xeon).", "r²SCAN+rVV10 single point, with its SCF unconverged (24 atoms, 48 k-points, spin-polarised, light settings): 6.8 min on 16 vCPUs (AMD EPYC).", "r²SCAN+rVV10 single point with band energies (24 atoms, 144 k-points, bands at 52 k-points, spin-polarised): 25 min on 32 vCPUs (Intel Xeon).", "r²SCAN+rVV10 single point with band energies, 2 runs (24 atoms, spin-polarised): 5.3 min (144 k-points, bands at 14 k-points) and 8.7 min (20 k-points, bands at 13 k-points) on 16 vCPUs (AMD EPYC).", "r²SCAN+rVV10 single point with band energies, with its SCF unconverged (24 atoms, 144 k-points, bands at 14 k-points, spin-polarised): 21 min on 16 vCPUs (Intel Xeon).", "r²SCAN+rVV10+SOC single point with band energies (24 atoms, 20 k-points, bands at 13 k-points): 17 min on 16 vCPUs (AMD EPYC).", "Together these used 101 vCPU-hours."]}}